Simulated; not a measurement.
{"formula": "Pd3Cu2Zn", "space_group": "P4/mmm", "property": "electric field gradients and quadrupole couplings", "method": {"name": "r²SCAN", "program": "our DFT code", "known_error": "In our tests on 74 crystals, 83 quadrupole couplings of various elements lay typically 10% from the measured ones, and within 25% four times in five, though small ones can be far off."}, "notes": ["The gradients are for atoms at rest. Vzz is the tensor's principal value of largest size. A coupling is the size of eQVzz/h, for the isotope's tabulated quadrupole moment Q (Stone, IAEA, INDC(NDS)-0833, 2021). A site's number counts its element's sites in the structure's order."], "caution": "Some of these results are doubtful; see the notes after them.", "values": {"sites": {"Pd1": {"Vzz_1e21_V_per_m2": 0.46, "asymmetry": 0.0, "isotope": "105Pd", "quadrupole_coupling_size_MHz": 7.3, "highest_NQR_line_MHz": 2.19}, "Pd2": {"Vzz_1e21_V_per_m2": -0.19, "asymmetry": 0.0, "isotope": "105Pd", "quadrupole_coupling_size_MHz": 2.99, "highest_NQR_line_MHz": 0.896}, "Cu": {"Vzz_1e21_V_per_m2": 0.32, "asymmetry": 0.0, "Vzz_axis": "along c", "isotope": "63Cu", "quadrupole_coupling_size_MHz": 1.71, "highest_NQR_line_MHz": 0.853}, "Zn": {"Vzz_1e21_V_per_m2": -0.53, "asymmetry": 0.0, "isotope": "67Zn", "quadrupole_coupling_size_MHz": 1.56, "highest_NQR_line_MHz": 0.467}}}, "structure": {"cell": {"a": 2.998, "c": 8.955}, "sites": [["Pd", "1a", 0, 0, 0], ["Pd", "2g", 0, 0, 0.3324], ["Cu", "2h", 0.5, 0.5, 0.1628], ["Zn", "1d", 0.5, 0.5, 0.5]], "relaxed_in": "r²SCAN", "starting_structure": "a calculated one from the Alexandria database"}, "ground_state": {"method": "r²SCAN", "program": "our DFT code", "energy_above_hull_meV_per_atom": 15, "magnetic_order": "none"}, "notes_on_the_results": {"notes": ["At Cu, a coarser mesh of k-points changes the gradient by 7%.", "By Löwdin's projections, Cu's d orbitals hold 9.79 electrons, and dxy + dx²−y² − (dxz + dyz)/2 − dz² is 0.00, with z along the axis of Vzz. These counts move charge from anions to cations, so they compare only between sites with like neighbours, and to about 0.03 electron. A positive imbalance makes Vzz more positive, but uneven p orbitals, which aren't counted, often outweigh it.", "The gradient at Pd1 and Pd2 is what is left of large parts that cancel. In our repeats of gradients over 0.3 × 10²¹ V/m² that passed our other checks, our DFT code's and VASP's sizes differed by over a quarter at 3 of 36 sites of Pd and 12 of 55 of Pt.", "At Pd1, Pd2 and Zn, a coarser mesh of k-points may change the gradient by up to a quarter, or by 0.04 × 10²¹ V/m² where it is small.", "The remaining notes are on the crystal's structure and ground state.", "The crystal lies 15 meV per atom above another structure of this formula, one built by analogy with a form of MgPd₃Cu₂, in space group P-3m1."]}, "run_times": {"this_property": ["Our DFT code, r²SCAN single point with electric field gradients (6 atoms, 4,704 k-points): 14 s on 16 vCPUs (AMD EPYC).", "Our DFT code, r²SCAN single point with electric field gradients (6 atoms, 2,250 k-points): 28 s on 4 vCPUs (AMD EPYC).", "Our DFT code, r²SCAN single point (6 atoms, 1,152 k-points): 25 s on 4 vCPUs (AMD EPYC).", "Together these used 7.3 vCPU-minutes."]}}